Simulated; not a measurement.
{"formula": "NaAlCrF6", "space_group": "Imma", "property": "effective masses", "method": {"name": "r²SCAN+U without spin–orbit coupling or phonons, as the bare bands' conductivity masses, averaged over each edge's carriers at 300 K", "program": "The DFT code and BoltzTraP2 26.3.1"}, "notes": ["A carrier's mass is the harmonic mean over directions.", "The distance to the next band is the least at one k-point, among the states within 0.1 eV of the edge.", "A density-of-states mass is that of one band with both spins which would hold as many carriers.", "The moments are held in their order, which a real crystal may have lost at 300 K. Another order, even of nearly the same energy, can halve or double a heavy mass.", "Values are capped at 50 mₑ. A heavier mass is only rough, and the interpolation's noise can make it far too light.", "These masses can depend strongly on the U, and with the same U two codes differed by a quarter in one of our tests. Real carriers in such a crystal may hop as small polarons, which are left out.", "Coordinates of k are in the reciprocal axes of the conventional cell.", "The remaining notes are on the crystal's structure and ground state.", "In our tests on five chlorides and bromides, the gap in r²SCAN with a U was up to 1.5 eV too narrow. We have tested no fluoride, whose gap may be several eV too narrow.", "r²SCAN+U can choose the wrong magnetic order, or give one to a crystal that really has none."], "caution": "Some of these results are doubtful; see the notes after them.", "values": {"electron_mass_mₑ": 3.4, "electron_masses_by_direction_mₑ": {"along a": 2.2, "along c": 3.7, "along b": 6.0}, "electron_density_of_states_mass_mₑ": 2.0, "effective_density_of_conduction_states_at_300_K_per_cm3": 7.2e+19, "conduction_bottom_at": "Γ", "distance_to_the_next_conduction_band_of_its_spin_eV": 0.31, "distance_to_the_conduction_bottom_of_the_other_spin_eV": 1.21, "hole_mass_mₑ": 20, "hole_masses_by_direction_mₑ": {"along a": 7.8, "along b": 42, "along c": "over 50"}, "hole_density_of_states_mass_mₑ": 13, "effective_density_of_valence_states_at_300_K_per_cm3": 1.2e+21, "valence_top_at": "zone-boundary point k = (0, 0, 1)", "distance_to_the_next_valence_band_of_its_spin_eV": 0.0, "distance_to_the_valence_top_of_the_other_spin_eV": "over 3"}, "structure": {"cell": {"a": 6.903, "b": 6.735, "c": 9.8}, "sites": [["Na", "4e", 0, 0.25, 0.5543], ["Cr", "4a", 0, 0, 0], ["Al", "4c", 0.25, 0.25, 0.25], ["F", "4e", 0, 0.25, 0.2046], ["F", "4e", 0, 0.25, 0.9025], ["F", "16j", 0.2834, 0.0643, 0.1208]], "relaxed_in": "r²SCAN+U (U = 1 eV on Cr)", "starting_structure": "a guess, made by putting other elements into a known structure and scaling its cell"}, "ground_state": {"method": "r²SCAN+U", "program": "dft", "energy_above_hull_meV_per_atom": 89, "magnetic_order": "ferromagnetic", "kind_of_order_is_decided_in_this_method": false}, "notes_on_the_results": {"notes": ["The valence band comes within 0.02 eV of its top at Γ too.", "Holes, whose edge lies at the zone-boundary point k = (0, 0, 1): 7.82 mₑ along a, 41.5 along b and 620 along c, with a harmonic mean of 19.5. Their band comes within 0.02 eV of that edge at Γ, where the gap counts as direct. Their density-of-states mass, that of one band with both spins which would hold as many carriers as all their valleys do, is 13.3 mₑ. At the edge's own wavevector, the next band of its spin lies 0.07 eV lower. Among the states within 0.1 eV of the edge, that vertical distance falls to zero. The other spin's edge lies about 3.84 eV lower.", "The gap of these bands, 2.13 eV, is well under HSE06's, 3.92, but HSE06 can overstate the gaps of such compounds, so either may be the nearer.", "The remaining notes are on the crystal's structure and ground state.", "The crystal's relaxation moved far from the starting structure.", "The lowest calculated mixture of competing phases rests on the fitted energy of Cr, with which that metal's compounds are usually off by 0.1 eV for each of its atoms, and seldom by over 0.3. Alloys and other metal-rich compounds of Cr are left out in r²SCAN+U, and one of them might lower the mixture.", "The magnetic order is undecided, since the lowest states are too close to rank with confidence.", "The gap depends on the order: in r²SCAN+U and on the same k-points, another state, with opposed spins and no net moment, has a gap that is 0.13 eV wider."], "on_the_method": {"known_error": "We have no test on magnets or on bands as narrow as its electrons' and holes', whose masses depend strongly on the functional and the U, and whose real carriers often hop as small polarons."}}, "run_times": {"this_property": ["r²SCAN+U single point with band energies, 5 runs (18 atoms, 6×6×6 k-mesh, spin-polarised): from 16 s (bands at 13 k-points) to 76 s (bands at 320 k-points) on 16 vCPUs (Intel Xeon), summing to 3.4 min.", "BoltzTraP2, band interpolation and Boltzmann transport (18 atoms, 5 bands, 194 irreducible k-points): 6 s on 4 vCPUs (AMD EPYC).", "Together these used 55 vCPU-minutes."]}}